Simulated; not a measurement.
{"formula": "Pd2Al13", "space_group": "P-1", "property": "relaxed structure and formation energy", "method": {"name": "r²SCAN", "program": "dft", "known_error": "On alloys and other crystals with few anions or none in our tests, it missed measured formation enthalpies by 0.05 eV per atom and volumes by 1.5% on average. Its competing phases and elements may have used any of our builds. Put on one zero, their energies agreed within 0.13 meV per atom in nine of ten, but about one magnetic run in fifty ended in another state."}, "notes": ["A learned potential took the relaxation's first steps, and DFT finished it. No distortion of lower symmetry was looked for, except any that an order of spins or orbitals brings, so the crystal may be unstable against one.", "The hull is built from a list of measured and predicted phases of these elements, in the same method. Most of those were relaxed by a learned potential and then loosely by DFT, which in a few left the potential's cell as it was.", "In our tests the cohesive energies of 22 transition metals missed by 0.4 eV per atom on average, and a compound carries its elements' errors in proportion.", "The states at the Fermi level are averaged over about 0.1 eV.", "A label such as Al1 counts that element's sites, in the structure's order.", "The formation energy is relative to fcc Pd (ferromagnetic in r²SCAN, unlike the real metal; the moments lower that metal by about 10 meV per Pd atom) and fcc Al.", "Our list of phases has no other structure of this formula, so none was compared."], "values": {"formation_energy_eV_per_atom": -0.212, "energy_above_hull_meV_per_atom": 56, "cohesive_energy_eV_per_atom": 3.87, "band_gap_eV": 0.0, "states_at_fermi_level_per_eV_per_atom": 0.33, "unenhanced_sommerfeld_coefficient_mJ_per_K2_per_mol_of_atoms": 0.79, "density_g_per_cm3": 4.02, "volume_Å3_per_atom": 15.51, "magnetic_order": "none", "dimensions_of_bonding": 3, "is_polar": false, "nearest_neighbours_Å": {"Pd–Al": 2.64, "Al–Al": 2.72}, "neighbours": {"Pd": "11 Al at 2.64 to 2.91 Å and 1 Pd at 2.99 Å [cuboctahedron]", "Al1 and Al4": "12 Al at 2.78 to 2.90 Å [cuboctahedron]", "Al2": "10 Al at 2.72 to 2.84 Å and 2 Pd at 2.76 and 2.77 Å [cuboctahedron]", "Al3": "2 Pd at 2.75 and 2.80 Å and 10 Al at 2.75 to 2.90 Å [cuboctahedron]", "Al5 and Al6": "3 Pd at 2.64 to 2.91 Å and 9 Al at 2.72 to 2.88 Å [cuboctahedron]", "Al7": "1 Pd at 2.74 Å and 11 Al at 2.77 to 2.87 Å [cuboctahedron]"}, "lowest_mixture_of_other_formulas": [{"formula": "Al", "share_of_atoms": 0.517}, {"formula": "Pd8Al21", "space_group": "I4_1/a", "share_of_atoms": 0.483, "formation_energy_eV_per_atom": -0.556, "structure_is_from": "the Materials Project"}], "energy_above_that_mixture_meV_per_atom": 56}, "structure": {"cell": {"a": 4.805, "b": 6.361, "c": 8.32, "alpha": 72.15, "beta": 74.27, "gamma": 82.18}, "sites": [["Pd", "2i", 0.154, 0.7926, 0.4635], ["Al", "1a", 0, 0, 0], ["Al", "2i", 0.0538, 0.4034, 0.731], ["Al", "2i", 0.2056, 0.1932, 0.2129], ["Al", "2i", 0.2647, 0.6038, 0.9336], ["Al", "2i", 0.3133, 0.0069, 0.6595], ["Al", "2i", 0.407, 0.4013, 0.401], ["Al", "2i", 0.477, 0.7974, 0.1354]], "relaxed_in": "r²SCAN", "before_relaxation": {"source": "a calculated one from the Alexandria database", "space_group": "P-1", "cell": {"a": 4.919, "b": 6.342, "c": 8.422, "alpha": 71.6, "beta": 74.88, "gamma": 81.3}, "sites": [["Pd", "2i", 0.1655, 0.7957, 0.4588], ["Al", "1a", 0, 0, 0], ["Al", "2i", 0.0532, 0.4056, 0.7264], ["Al", "2i", 0.2044, 0.1932, 0.2168], ["Al", "2i", 0.2625, 0.6043, 0.9342], ["Al", "2i", 0.3089, 0.0068, 0.6582], ["Al", "2i", 0.4114, 0.4035, 0.3993], ["Al", "2i", 0.4802, 0.7983, 0.1351]]}}, "notes_on_the_results": {"notes": ["No moments survive from a start with parallel spins."]}, "run_times": {"relaxation_and_ground_state": ["The learned potential PET-MAD, first guess at the structure, which DFT may not use (15 atoms): 12 s on 4 vCPUs (AMD EPYC).", "r²SCAN single point, 4 runs (15 atoms): from 7 s (160 k-points, light settings) to 13 s (420 k-points) on 16 vCPUs (AMD EPYC), summing to 38 s.", "r²SCAN relaxation, 2 runs (15 atoms): 15 s (168 k-points, 7 steps) and 35 s (420 k-points, 6 steps) on 16 vCPUs (AMD EPYC).", "r²SCAN single point with band energies (15 atoms, 216 k-points, bands at 524 k-points): 22 s on 16 vCPUs (AMD EPYC).", "Together these used 30 vCPU-minutes."]}}